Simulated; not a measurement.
{"series": "Capture at the levels of F_O–La_Zr in Hf₀.₅Zr₀.₅O₂ in hafnia's polar orthorhombic form, with Hf and Zr in alternate (001) planes", "what_changes": "the charge", "about": "These values are gathered from the members' own records, and the series may have further members that aren't given here. A pair of members is compared in the methods that have both. The methods disagree on it if two put it in opposite orders, each by more than any stated margin, and it's otherwise too close to tell if one is within that margin. Signs are counted likewise. A percentage is null where the mean size is within the margin. Agreement between methods doesn't show that they're right.", "quantities": [{"quantity": "the level above the valence band, in eV", "methods_and_checks": ["DFT, in supercells of 120 to 224 sites, with the screened hybrid HSE06, r²SCAN with 1/ε∞ of exact exchange (DD-r²SCAN), the middle-range hybrid HISS and plain r²SCAN. Each has its own band edges and its own curves, along the line between the two charges' minima. A small v is a vacancy. HSE06's levels passed their lab check, missing 55 measured ones, mostly in Si, Ge and GaN, by 0.13 eV on average (10% of the gap), while HISS's and r²SCAN's failed it. HSE06's differences within a host missed by 0.14 eV, nearly their own mean size, its only three in oxides were about 0.4 eV too shallow, and no gate oxide or silicon nitride was checked."], "members": [{"member": "(+1/0)", "note": "It lies on site 2 of O's 4 kinds (2 Hf and 1 Zr at a mean 2.11 Å in the crystal). Its own record has further notes.", "HSE06": 0.63, "DD-r²SCAN": 0.99, "HISS": 1.05, "r²SCAN": 0.03}, {"member": "(0/-1)", "note": "It lies on site 1 of O's 4 kinds (1 Hf and 2 Zr at a mean 2.11 Å in the crystal). -1 is never the stable charge if another defect of the same atoms counts at -2. Its own record has further notes. It's outside the gap in r²SCAN.", "HSE06": 5.32, "DD-r²SCAN": 5.71, "HISS": 5.99, "r²SCAN": 4.48}], "agreement": {"margin": 0.03, "all methods": {"on_each_member's_sign": {"disagree": 0}, "on_each_pair's_order": {"disagree": 0}}, "DD-r²SCAN against HSE06": {"on_each_member's_sign": {"agree": 2, "disagree": 0}, "on_each_pair's_order": {"disagree": 0}, "mean_difference": 0.375, "mean_absolute_difference_as_percent_of_the_mean_size": 12.6, "mean_absolute_difference_in_changes_between_members_as_percent_of_their_mean_size": 0.6}, "HISS against HSE06": {"on_each_member's_sign": {"agree": 2, "disagree": 0}, "on_each_pair's_order": {"disagree": 0}, "mean_difference": 0.545, "mean_absolute_difference_as_percent_of_the_mean_size": 18.3, "mean_absolute_difference_in_changes_between_members_as_percent_of_their_mean_size": 5.3}, "r²SCAN against HSE06": {"on_each_member's_sign": {"disagree": 0}, "on_each_pair's_order": {"disagree": 0}, "mean_difference": -0.72, "mean_absolute_difference_as_percent_of_the_mean_size": 24.2, "mean_absolute_difference_in_changes_between_members_as_percent_of_their_mean_size": 5.1}}}, {"quantity": "the mean of the two charges' relaxation energies, in eV", "methods_and_checks": ["DFT, in supercells of 120 to 224 sites, with the screened hybrid HSE06, r²SCAN with 1/ε∞ of exact exchange (DD-r²SCAN), the middle-range hybrid HISS and plain r²SCAN. Each has its own band edges and its own curves, along the line between the two charges' minima. A small v is a vacancy. These missed their lab check: 20 in HSE06, mostly in GaN, were too large by 0.17 eV on average (53% of their mean), as an offset and not a factor, though changes within a host were good to 28%."], "members": [{"member": "(+1/0)", "note": "It lies on site 2 of O's 4 kinds (2 Hf and 1 Zr at a mean 2.11 Å in the crystal). Its own record has further notes. HSE06's, DD-r²SCAN's and r²SCAN's rest on an extended curve.", "HSE06": 1.33, "DD-r²SCAN": 1.4, "HISS": 1.52}, {"member": "(0/-1)", "note": "It lies on site 1 of O's 4 kinds (1 Hf and 2 Zr at a mean 2.11 Å in the crystal). -1 is never the stable charge if another defect of the same atoms counts at -2. Its own record has further notes. HSE06's, DD-r²SCAN's, HISS's and r²SCAN's rest on an extended curve.", "HSE06": 0.93, "HISS": 0.99}]}, {"quantity": "the classical barrier to capturing an electron, in eV, where the level is in the gap and the curves give one under 2.5", "methods_and_checks": ["DFT, in supercells of 120 to 224 sites, with the screened hybrid HSE06, r²SCAN with 1/ε∞ of exact exchange (DD-r²SCAN), the middle-range hybrid HISS and plain r²SCAN. Each has its own band edges and its own curves, along the line between the two charges' minima. A small v is a vacancy. These missed their lab check: half of 16 in HSE06 were 0.12 to 2.3 eV where the measured activation energy is under 0.09, so a high one doesn't show that the real capture is slow."], "members": [{"member": "(+1/0)", "note": "It lies on site 2 of O's 4 kinds (2 Hf and 1 Zr at a mean 2.11 Å in the crystal). Its own record has further notes."}, {"member": "(0/-1)", "note": "It lies on site 1 of O's 4 kinds (1 Hf and 2 Zr at a mean 2.11 Å in the crystal). -1 is never the stable charge if another defect of the same atoms counts at -2. Its own record has further notes. HSE06's, DD-r²SCAN's and HISS's rest on an extended curve.", "HSE06": 0.09, "DD-r²SCAN": 0.02, "HISS": 0.05}]}]}